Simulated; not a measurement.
{"material": "amorphous Ge₀.₉La₀.₁O₁.₄₂N₀.₃₅ on Si₃Ge", "family": "amorphous insulators on silicon, germanium and other cubic channels", "design": {"channel": "Si3Ge", "host": "Ge", "guest": "La", "share": 0.1, "nitrogen": 0.2}, "what": "one periodic stack of amorphous Ge₀.₉La₀.₁O₁.₄₂N₀.₃₅ and Si₃Ge(001), with two interfaces", "formula": "La5Ge66N19O79Si64", "method": "A stack is periodic, with two abrupt interfaces on Si₃Ge(001), and has no native oxide, interlayer, hydrogen or fixed charge. The insulator has just enough extra anions to take the electrons of the faces' cut bonds. The channel is an unstrained, ordered cell of eight atoms, and not a random alloy. The insulator was melted and quenched between the faces by the learned potential PET-MAD, with every mass set to 25 u, under restraints that keep the channel whole, its back bonds free of anions, the anions apart and the film unpolarised. Then r²SCAN relaxed it for up to about eight steps at one k-point, with the channel's inner planes held, and lined up the two sides by the potentials at their atoms. The insulator's edges are medians over 6 cells of the glass alone, which PET-MAD quenched and r²SCAN relaxed. They are from PBE0 with 1/ε∞ of exact exchange, in one snapshot of PET-MAD's zero-point and 300 K vibrations. The channel's edges are HSE06's at r²SCAN's lattice, with the valence edge raised as spin–orbit coupling raises r²SCAN's. The code is our DFT code, but for the channel's lattice and spin–orbit shift and the glass's ε∞, which are VASP's.", "check_against_measurements": {"summary": "This method failed its check, against internal photoemission from one group on 12 channels and photoemission from seven groups on silicon. Between channels, a change in the insulator's conduction edge over the channel's valence edge was 0.68 eV off (root mean square), where 0.5 was allowed and predicting no change gives 0.70. A change of insulator was 0.69 eV off for electrons, against 0.64, and 0.87 for holes, against 0.92. Without silica, both were about twice as far off as predicting no change. Against internal photoemission, the conduction edges of insulators other than silica lay 0.5 eV too low on silicon, on average, and 0.5 eV too high on germanium. Barriers for holes were 0.7 eV too high on average, and Al₂O₃'s and HfO₂'s on silicon 0.9 to 2.3 eV too high. Nine of the alloy channels weren't compared, SiGe among them. The channel's gap, which the barrier for electrons subtracts, is unchecked, as are the density, the permittivity and the bonds.", "properties": {}}, "caveats": ["The potential feels no long-range field, and it sets where the ions near the interface end up, and so the interface's dipole. Melting eight pairs again in r²SCAN moved their mean barriers by up to 0.7 eV, and the standard errors leave that out.", "A stack has a gap if r²SCAN gives it over 0.3 eV at its one k-point. The others are averaged in, and the mean is unsound if they are the majority.", "By our own rule, a cell is partly crystallised if its cations' strongest Bragg peak is over half a perfect crystal's. Glassy ones have 0.15 to 0.4 of it, and some lie between.", "The hybrid's gaps of these glasses can miss those of real films by about 2 eV either way. Silica's is 9.9 eV against a measured 8.9 (Afanas'ev and Stesmans, 2000)."], "this_stack": {"electron_barrier_ev": null, "hole_barrier_ev": null, "r2scan_gap_at_one_k_point_ev": 0.111}, "mean_of_all_stacks": {"electron_barrier_ev": null, "hole_barrier_ev": null, "percent_with_a_gap": 10.0}, "partly_crystallised": false, "strongest_bragg_peak_of_the_cations": 0.233, "mean_atom_of_the_channel_faces": {"bonds_to_insulator_anions": 2.062, "bonds_to_insulator_cations": 0.0, "bonds_along_the_face": 0.0, "share_with_under_four_bonds": 0.062}, "largest_force_left_ev_angstrom": 0.214, "quench_ps": 15.0, "structure_from_learned_potential": {"lattice_angstrom": [[10.99, 0.0, 0.0], [0.0, 10.99, 0.0], [0.0, 0.0, 32.662]], "sites_fractional": [["Si", 0.9372, 0.9791, 0.4329], ["Si", 0.2799, 0.2519, 0.4294], ["Si", 0.9759, 0.4763, 0.4296], ["Si", 0.2861, 0.7846, 0.4227], ["Si", 0.5087, 0.9786, 0.4212], ["Si", 0.7559, 0.2892, 0.4235], ["Si", 0.5575, 0.5582, 0.4276], ["Si", 0.7555, 0.7559, 0.4108], ["Ge", 0.13, 0.3678, 0.3879], ["Si", 0.3876, 0.1252, 0.3819], ["Ge", 0.1153, 0.8843, 0.3876], ["Si", 0.3865, 0.63, 0.3845], ["Ge", 0.6282, 0.398, 0.3789], ["Si", 0.8652, 0.1303, 0.3844], ["Ge", 0.6265, 0.8762, 0.3714], ["Si", 0.8903, 0.6212, 0.3797], ["Si", 0.0012, 0.2483, 0.3409], ["Ge", 0.2504, 0.0038, 0.3398], ["Si", 0.0078, 0.7539, 0.3388], ["Ge", 0.2524, 0.4998, 0.3415], ["Si", 0.5029, 0.2558, 0.3386], ["Ge", 0.7559, 0.0099, 0.3352], ["Si", 0.4963, 0.746, 0.3354], ["Ge", 0.7595, 0.5088, 0.3349], ["Si", 0.1236, 0.1264, 0.2944], ["Si", 0.3764, 0.3736, 0.2944], ["Si", 0.1236, 0.6264, 0.2944], ["Si", 0.3764, 0.8736, 0.2944], ["Si", 0.6236, 0.1264, 0.2944], ["Si", 0.8764, 0.3736, 0.2944], ["Si", 0.6236, 0.6264, 0.2944], ["Si", 0.8764, 0.8736, 0.2944], ["Si", 0.9986, 0.0014, 0.2533], ["Si", 0.2514, 0.2486, 0.2533], ["Si", 0.9986, 0.5014, 0.2533], ["Si", 0.2514, 0.7486, 0.2533], ["Si", 0.4986, 0.0014, 0.2533], ["Si", 0.7514, 0.2486, 0.2533], ["Si", 0.4986, 0.5014, 0.2533], ["Si", 0.7514, 0.7486, 0.2533], ["Ge", 0.1236, 0.3736, 0.2112], ["Si", 0.3764, 0.1264, 0.2112], ["Ge", 0.1236, 0.8736, 0.2112], ["Si", 0.3764, 0.6264, 0.2112], ["Ge", 0.6236, 0.3736, 0.2112], ["Si", 0.8764, 0.1264, 0.2112], ["Ge", 0.6236, 0.8736, 0.2112], ["Si", 0.8764, 0.6264, 0.2112], ["Si", 0.9986, 0.2486, 0.1682], ["Ge", 0.2514, 0.0014, 0.1682], ["Si", 0.9986, 0.7486, 0.1682], ["Ge", 0.2514, 0.5014, 0.1682], ["Si", 0.4986, 0.2486, 0.1682], ["Ge", 0.7514, 0.0014, 0.1682], ["Si", 0.4986, 0.7486, 0.1682], ["Ge", 0.7514, 0.5014, 0.1682], ["Si", 0.1236, 0.1264, 0.1262], ["Si", 0.3764, 0.3736, 0.1262], ["Si", 0.1236, 0.6264, 0.1262], ["Si", 0.3764, 0.8736, 0.1262], ["Si", 0.6236, 0.1264, 0.1262], ["Si", 0.8764, 0.3736, 0.1262], ["Si", 0.6236, 0.6264, 0.1262], ["Si", 0.8764, 0.8736, 0.1262], ["Si", 0.9988, 0.0065, 0.0848], ["Si", 0.2558, 0.2435, 0.0836], ["Si", 0.0061, 0.4927, 0.0889], ["Si", 0.2484, 0.7514, 0.087], ["Si", 0.5033, 0.9954, 0.083], ["Si", 0.7547, 0.2462, 0.0813], ["Si", 0.4984, 0.502, 0.0838], ["Si", 0.7447, 0.7514, 0.0858], ["Ge", 0.1193, 0.364, 0.044], ["Si", 0.3807, 0.1183, 0.0407], ["Ge", 0.1217, 0.8749, 0.0457], ["Si", 0.3655, 0.6283, 0.0447], ["Ge", 0.623, 0.3747, 0.0399], ["Si", 0.8938, 0.1286, 0.0368], ["Ge", 0.6218, 0.8642, 0.0377], ["Si", 0.8809, 0.6225, 0.0534], ["Si", 0.9908, 0.2575, 0.9815], ["Ge", 0.2595, 0.9721, 0.9974], ["Si", 0.9949, 0.7413, 0.01], ["Ge", 0.1981, 0.5395, 0.004], ["Si", 0.4859, 0.2577, 0.9983], ["Ge", 0.79, 0.9603, 0.9973], ["Si", 0.4654, 0.7536, 0.9978], ["Ge", 0.7917, 0.4895, 0.0037], ["O", 0.3063, 0.615, 0.6192], ["N", 0.9498, 0.3581, 0.7406], ["O", 0.8116, 0.6923, 0.6111], ["Ge", 0.5461, 0.5996, 0.5231], ["O", 0.4083, 0.5607, 0.5472], ["Ge", 0.4862, 0.8593, 0.5615], ["O", 0.8915, 0.8782, 0.6671], ["Ge", 0.9666, 0.2879, 0.6499], ["O", 0.9721, 0.954, 0.9072], ["O", 0.543, 0.0048, 0.5545], ["Ge", 0.2812, 0.1383, 0.77], ["O", 0.4033, 0.3361, 0.4398], ["Ge", 0.2738, 0.3383, 0.9377], ["O", 0.8375, 0.8549, 0.4381], ["O", 0.8622, 0.9216, 0.7891], ["O", 0.6583, 0.6692, 0.4376], ["O", 0.3419, 0.4647, 0.8278], ["Ge", 0.8624, 0.8474, 0.612], ["O", 0.1638, 0.5833, 0.8683], ["O", 0.7573, 0.0139, 0.9469], ["O", 0.4594, 0.3323, 0.6676], ["N", 0.0759, 0.6368, 0.9838], ["O", 0.6555, 0.9083, 0.8388], ["N", 0.882, 0.8186, 0.9828], ["Ge", 0.7296, 0.2452, 0.8471], ["Ge", 0.831, 0.728, 0.939], ["Ge", 0.1151, 0.7265, 0.8371], ["Ge", 0.5117, 0.2592, 0.9143], ["Ge", 0.0279, 0.8245, 0.6856], ["Ge", 0.8695, 0.0734, 0.9147], ["O", 0.4536, 0.9313, 0.7815], ["O", 0.5841, 0.1625, 0.6984], ["La", 0.7504, 0.9574, 0.5071], ["La", 0.7941, 0.72, 0.7755], ["N", 0.0755, 0.8306, 0.7378], ["O", 0.3557, 0.9942, 0.4987], ["N", 0.2187, 0.1972, 0.4722], ["Ge", 0.0088, 0.5494, 0.6907], ["Ge", 0.1306, 0.9443, 0.9008], ["O", 0.1983, 0.0123, 0.7847], ["N", 0.5415, 0.5029, 0.4776], ["N", 0.092, 0.5586, 0.7395], ["N", 0.3498, 0.2068, 0.8175], ["O", 0.7229, 0.6499, 0.8403], ["O", 0.8164, 0.2603, 0.6694], ["O", 0.6763, 0.9968, 0.7485], ["La", 0.3769, 0.6207, 0.9032], ["O", 0.0172, 0.5412, 0.4724], ["O", 0.0722, 0.3925, 0.8167], ["N", 0.9682, 0.0877, 0.7548], ["Ge", 0.9987, 0.4897, 0.7807], ["Ge", 0.1894, 0.6949, 0.7479], ["O", 0.2355, 0.7092, 0.799], ["Ge", 0.4372, 0.3491, 0.8069], ["Ge", 0.0507, 0.5097, 0.5251], ["Ge", 0.8141, 0.6238, 0.5619], ["O", 0.4922, 0.7609, 0.8587], ["O", 0.2251, 0.1321, 0.5547], ["O", 0.8678, 0.3766, 0.4414], ["O", 0.4108, 0.989, 0.8669], ["Ge", 0.5176, 0.3332, 0.4777], ["O", 0.2726, 0.8589, 0.6538], ["Ge", 0.8088, 0.0662, 0.7713], ["Ge", 0.4201, 0.9172, 0.6489], ["N", 0.3279, 0.6767, 0.7123], ["Ge", 0.7078, 0.5216, 0.681], ["O", 0.3561, 0.3224, 0.9861], ["O", 0.7939, 0.5741, 0.9561], ["O", 0.6567, 0.268, 0.4604], ["O", 0.5105, 0.8348, 0.6153], ["O", 0.1052, 0.8981, 0.5201], ["Ge", 0.5209, 0.008, 0.7375], ["Ge", 0.0384, 0.2208, 0.7318], ["O", 0.0542, 0.8733, 0.8266], ["O", 0.5802, 0.2156, 0.8678], ["N", 0.7491, 0.2192, 0.791], ["O", 0.0608, 0.1923, 0.6778], ["N", 0.6702, 0.4117, 0.723], ["N", 0.4679, 0.2381, 0.5216], ["Ge", 0.2556, 0.6975, 0.6605], ["O", 0.374, 0.8626, 0.9846], ["Ge", 0.0446, 0.9516, 0.7787], ["Ge", 0.3175, 0.1186, 0.8636], ["N", 0.0885, 0.684, 0.666], ["O", 0.488, 0.6692, 0.9587], ["Ge", 0.7914, 0.3573, 0.7581], ["O", 0.6943, 0.7841, 0.9179], ["Ge", 0.0401, 0.7797, 0.5484], ["O", 0.1146, 0.3728, 0.5321], ["O", 0.5831, 0.4068, 0.8164], ["O", 0.7686, 0.3904, 0.8673], ["Ge", 0.4936, 0.907, 0.8314], ["Ge", 0.6562, 0.7701, 0.867], ["Ge", 0.5902, 0.1608, 0.5511], ["O", 0.4108, 0.0723, 0.6401], ["O", 0.7194, 0.4551, 0.6321], ["O", 0.4218, 0.4001, 0.9114], ["O", 0.1859, 0.7991, 0.8854], ["N", 0.3279, 0.813, 0.5563], ["O", 0.2364, 0.4997, 0.9503], ["O", 0.675, 0.5554, 0.5509], ["O", 0.3911, 0.1016, 0.7323], ["Ge", 0.4962, 0.7087, 0.7167], ["Ge", 0.2908, 0.6526, 0.5662], ["O", 0.5832, 0.6266, 0.6799], ["Ge", 0.5363, 0.3176, 0.715], ["N", 0.6153, 0.2149, 0.6056], ["O", 0.2562, 0.7565, 0.4714], ["O", 0.8483, 0.5935, 0.6995], ["O", 0.7345, 0.1564, 0.5327], ["Ge", 0.639, 0.4971, 0.8618], ["N", 0.5821, 0.2228, 0.9606], ["O", 0.1881, 0.9893, 0.9495], ["O", 0.1777, 0.3495, 0.8907], ["O", 0.5944, 0.0, 0.4596], ["O", 0.9039, 0.2727, 0.599], ["O", 0.3995, 0.8788, 0.4272], ["O", 0.0189, 0.843, 0.5975], ["O", 0.4297, 0.3428, 0.7534], ["O", 0.1686, 0.072, 0.8705], ["O", 0.7774, 0.9457, 0.5854], ["O", 0.9367, 0.6865, 0.9028], ["Ge", 0.2607, 0.8733, 0.5088], ["O", 0.3565, 0.1869, 0.912], ["O", 0.4962, 0.8851, 0.6986], ["O", 0.1863, 0.2486, 0.7492], ["O", 0.1306, 0.2844, 0.9663], ["O", 0.0231, 0.4378, 0.6534], ["O", 0.9305, 0.1969, 0.941], ["O", 0.8865, 0.7455, 0.5323], ["Ge", 0.5132, 0.1908, 0.6478], ["Ge", 0.1942, 0.4373, 0.8461], ["La", 0.043, 0.1795, 0.5243], ["O", 0.9142, 0.5049, 0.5546], ["La", 0.009, 0.5074, 0.923], ["O", 0.5855, 0.7144, 0.7594], ["O", 0.5721, 0.7629, 0.528], ["O", 0.8306, 0.4949, 0.7862], ["N", 0.1331, 0.6411, 0.548], ["Ge", 0.7519, 0.2979, 0.6202], ["N", 0.9322, 0.0452, 0.4781], ["Ge", 0.3197, 0.1502, 0.5128], ["O", 0.8208, 0.1283, 0.8675], ["O", 0.9937, 0.6394, 0.8117], ["O", 0.9169, 0.3899, 0.9849]]}, "structure_after_r2scan": {"lattice_angstrom": [[10.99, 0.0, 0.0], [0.0, 10.99, 0.0], [0.0, 0.0, 32.662]], "sites_fractional": [["Si", 0.9313, 0.9775, 0.4336], ["Si", 0.279, 0.2506, 0.4274], ["Si", 0.9766, 0.4761, 0.4266], ["Si", 0.2837, 0.7816, 0.4214], ["Si", 0.5047, 0.9774, 0.4196], ["Si", 0.7532, 0.2892, 0.4226], ["Si", 0.5507, 0.555, 0.4265], ["Si", 0.7529, 0.7534, 0.4099], ["Ge", 0.1298, 0.3675, 0.3855], ["Si", 0.3853, 0.1235, 0.3798], ["Ge", 0.1124, 0.883, 0.3873], ["Si", 0.3837, 0.6274, 0.3829], ["Ge", 0.6226, 0.3959, 0.378], ["Si", 0.8633, 0.1299, 0.3844], ["Ge", 0.6265, 0.876, 0.3697], ["Si", 0.8892, 0.6207, 0.3783], ["Si", 0.9996, 0.2465, 0.3405], ["Ge", 0.2482, 0.0012, 0.3396], ["Si", 0.0066, 0.7536, 0.3382], ["Ge", 0.2521, 0.4993, 0.34], ["Si", 0.5014, 0.2536, 0.3377], ["Ge", 0.7572, 0.0107, 0.3346], ["Si", 0.4949, 0.7451, 0.3351], ["Ge", 0.7574, 0.5071, 0.3349], ["Si", 0.1236, 0.1264, 0.2944], ["Si", 0.3764, 0.3736, 0.2944], ["Si", 0.1236, 0.6264, 0.2944], ["Si", 0.3764, 0.8736, 0.2944], ["Si", 0.6236, 0.1264, 0.2944], ["Si", 0.8764, 0.3736, 0.2944], ["Si", 0.6236, 0.6264, 0.2944], ["Si", 0.8764, 0.8736, 0.2944], ["Si", 0.9986, 0.0014, 0.2533], ["Si", 0.2514, 0.2486, 0.2533], ["Si", 0.9986, 0.5014, 0.2533], ["Si", 0.2514, 0.7486, 0.2533], ["Si", 0.4986, 0.0014, 0.2533], ["Si", 0.7514, 0.2486, 0.2533], ["Si", 0.4986, 0.5014, 0.2533], ["Si", 0.7514, 0.7486, 0.2533], ["Ge", 0.1236, 0.3736, 0.2112], ["Si", 0.3764, 0.1264, 0.2112], ["Ge", 0.1236, 0.8736, 0.2112], ["Si", 0.3764, 0.6264, 0.2112], ["Ge", 0.6236, 0.3736, 0.2112], ["Si", 0.8764, 0.1264, 0.2112], ["Ge", 0.6236, 0.8736, 0.2112], ["Si", 0.8764, 0.6264, 0.2112], ["Si", 0.9986, 0.2486, 0.1682], ["Ge", 0.2514, 0.0014, 0.1682], ["Si", 0.9986, 0.7486, 0.1682], ["Ge", 0.2514, 0.5014, 0.1682], ["Si", 0.4986, 0.2486, 0.1682], ["Ge", 0.7514, 0.0014, 0.1682], ["Si", 0.4986, 0.7486, 0.1682], ["Ge", 0.7514, 0.5014, 0.1682], ["Si", 0.1236, 0.1264, 0.1262], ["Si", 0.3764, 0.3736, 0.1262], ["Si", 0.1236, 0.6264, 0.1262], ["Si", 0.3764, 0.8736, 0.1262], ["Si", 0.6236, 0.1264, 0.1262], ["Si", 0.8764, 0.3736, 0.1262], ["Si", 0.6236, 0.6264, 0.1262], ["Si", 0.8764, 0.8736, 0.1262], ["Si", 0.0006, 0.0053, 0.0844], ["Si", 0.2577, 0.238, 0.0831], ["Si", 0.0028, 0.4938, 0.0884], ["Si", 0.2473, 0.7517, 0.0864], ["Si", 0.5018, 0.9941, 0.0822], ["Si", 0.7533, 0.2467, 0.0809], ["Si", 0.4983, 0.502, 0.0834], ["Si", 0.7434, 0.7513, 0.0855], ["Ge", 0.14, 0.3837, 0.0457], ["Si", 0.379, 0.1147, 0.0384], ["Ge", 0.1193, 0.8728, 0.044], ["Si", 0.366, 0.6299, 0.0439], ["Ge", 0.6188, 0.3729, 0.0389], ["Si", 0.8908, 0.1254, 0.0365], ["Ge", 0.6199, 0.862, 0.0361], ["Si", 0.8777, 0.6227, 0.0527], ["Si", 0.9781, 0.2497, 0.98], ["Ge", 0.2561, 0.9686, 0.995], ["Si", 0.9899, 0.7396, 0.0087], ["Ge", 0.1985, 0.5503, 0.0011], ["Si", 0.4829, 0.2553, 0.997], ["Ge", 0.7865, 0.9583, 0.9968], ["Si", 0.4623, 0.7532, 0.9954], ["Ge", 0.787, 0.4886, 0.0042], ["O", 0.2898, 0.6113, 0.6197], ["N", 0.9302, 0.3429, 0.7421], ["O", 0.8168, 0.6657, 0.6066], ["Ge", 0.5338, 0.5949, 0.523], ["O", 0.3957, 0.5568, 0.5468], ["Ge", 0.4817, 0.8527, 0.563], ["O", 0.8569, 0.8495, 0.6656], ["Ge", 0.9431, 0.2947, 0.6532], ["O", 0.9577, 0.9506, 0.9068], ["O", 0.5221, 0.0001, 0.5497], ["Ge", 0.2632, 0.1249, 0.7704], ["O", 0.4053, 0.3301, 0.4365], ["Ge", 0.2629, 0.331, 0.938], ["O", 0.8343, 0.8534, 0.4364], ["O", 0.838, 0.9143, 0.7925], ["O", 0.6534, 0.665, 0.4344], ["O", 0.3235, 0.4542, 0.8275], ["Ge", 0.8422, 0.827, 0.613], ["O", 0.1489, 0.5736, 0.8684], ["O", 0.7478, 0.0154, 0.9472], ["O", 0.4373, 0.3264, 0.6675], ["N", 0.0724, 0.6381, 0.981], ["O", 0.6362, 0.9078, 0.8413], ["N", 0.878, 0.8173, 0.9811], ["Ge", 0.7112, 0.2393, 0.8465], ["Ge", 0.8251, 0.7247, 0.9384], ["Ge", 0.0958, 0.7168, 0.8377], ["Ge", 0.4981, 0.2536, 0.9132], ["Ge", 0.0227, 0.8715, 0.6818], ["Ge", 0.8576, 0.0721, 0.9137], ["O", 0.436, 0.9133, 0.7838], ["O", 0.5683, 0.1607, 0.6969], ["La", 0.7405, 0.9473, 0.509], ["La", 0.7899, 0.7126, 0.7714], ["N", 0.0333, 0.8128, 0.7411], ["O", 0.3393, 0.989, 0.4915], ["N", 0.2131, 0.1972, 0.469], ["Ge", 0.9863, 0.568, 0.6874], ["Ge", 0.1157, 0.9359, 0.8993], ["O", 0.1808, 0.9964, 0.7824], ["N", 0.5304, 0.5008, 0.476], ["N", 0.0642, 0.5536, 0.7371], ["N", 0.3326, 0.1958, 0.8175], ["O", 0.7082, 0.6447, 0.8383], ["O", 0.7932, 0.2586, 0.6711], ["O", 0.6585, 0.9918, 0.7477], ["La", 0.3646, 0.613, 0.9022], ["O", 0.0253, 0.5388, 0.4682], ["O", 0.0606, 0.3823, 0.8146], ["N", 0.9474, 0.0745, 0.7553], ["Ge", 0.9813, 0.4778, 0.7789], ["Ge", 0.1555, 0.6939, 0.7482], ["O", 0.2129, 0.6986, 0.7988], ["Ge", 0.4199, 0.3388, 0.8075], ["Ge", 0.0489, 0.5043, 0.5219], ["Ge", 0.8083, 0.6093, 0.5569], ["O", 0.481, 0.7512, 0.8595], ["O", 0.2193, 0.1221, 0.5511], ["O", 0.867, 0.3779, 0.4369], ["O", 0.389, 0.9799, 0.8685], ["Ge", 0.5135, 0.3302, 0.477], ["O", 0.2678, 0.8502, 0.6491], ["Ge", 0.7892, 0.057, 0.7734], ["Ge", 0.4125, 0.9091, 0.6498], ["N", 0.3025, 0.6757, 0.7132], ["Ge", 0.6827, 0.5162, 0.6819], ["O", 0.3519, 0.3199, 0.9847], ["O", 0.7904, 0.569, 0.9557], ["O", 0.657, 0.2702, 0.4601], ["O", 0.5088, 0.8319, 0.6158], ["O", 0.0972, 0.8856, 0.5158], ["Ge", 0.5024, 0.9887, 0.7407], ["Ge", 0.0191, 0.2073, 0.7326], ["O", 0.0362, 0.8661, 0.8291], ["O", 0.5608, 0.2073, 0.8659], ["N", 0.7272, 0.2113, 0.7908], ["O", 0.0396, 0.1946, 0.6777], ["N", 0.6493, 0.4056, 0.7236], ["N", 0.4624, 0.2288, 0.5181], ["Ge", 0.2316, 0.6955, 0.6611], ["O", 0.3736, 0.8636, 0.9814], ["Ge", 0.0243, 0.9364, 0.7794], ["Ge", 0.2999, 0.1122, 0.8646], ["N", 0.0683, 0.6981, 0.6659], ["O", 0.4803, 0.6665, 0.9563], ["Ge", 0.7712, 0.349, 0.7581], ["O", 0.69, 0.781, 0.9166], ["Ge", 0.0256, 0.7736, 0.5462], ["O", 0.112, 0.3659, 0.5276], ["O", 0.5644, 0.4016, 0.8162], ["O", 0.7505, 0.3835, 0.8669], ["Ge", 0.4757, 0.8984, 0.8344], ["Ge", 0.6469, 0.7644, 0.8663], ["Ge", 0.5786, 0.1538, 0.5516], ["O", 0.3986, 0.063, 0.6382], ["O", 0.6902, 0.4496, 0.6327], ["O", 0.4074, 0.3922, 0.9088], ["O", 0.1716, 0.7902, 0.8852], ["N", 0.3228, 0.8078, 0.5553], ["O", 0.2282, 0.4934, 0.9491], ["O", 0.6658, 0.5445, 0.5475], ["O", 0.3804, 0.0901, 0.7346], ["Ge", 0.471, 0.6935, 0.7185], ["Ge", 0.2792, 0.6495, 0.5676], ["O", 0.5523, 0.6135, 0.6795], ["Ge", 0.5164, 0.3105, 0.715], ["N", 0.5966, 0.2105, 0.6051], ["O", 0.2608, 0.7514, 0.4695], ["O", 0.8213, 0.5894, 0.6991], ["O", 0.7241, 0.1451, 0.5334], ["Ge", 0.625, 0.4939, 0.8608], ["N", 0.576, 0.2237, 0.958], ["O", 0.1779, 0.9815, 0.9477], ["O", 0.1615, 0.3407, 0.8918], ["O", 0.5891, 0.9963, 0.458], ["O", 0.8828, 0.2747, 0.6012], ["O", 0.3959, 0.8766, 0.4199], ["O", 0.9936, 0.8488, 0.5917], ["O", 0.4106, 0.3319, 0.7539], ["O", 0.1504, 0.0657, 0.8692], ["O", 0.7472, 0.904, 0.5805], ["O", 0.927, 0.6795, 0.9011], ["Ge", 0.255, 0.8665, 0.5084], ["O", 0.3408, 0.1809, 0.9127], ["O", 0.4809, 0.8758, 0.6995], ["O", 0.1705, 0.2327, 0.7472], ["O", 0.121, 0.2792, 0.9702], ["O", 0.9926, 0.4458, 0.6528], ["O", 0.922, 0.2011, 0.9373], ["O", 0.878, 0.7306, 0.5259], ["Ge", 0.4942, 0.1857, 0.6481], ["Ge", 0.1766, 0.4277, 0.8464], ["La", 0.0333, 0.1744, 0.527], ["O", 0.9023, 0.4888, 0.5438], ["La", 0.9996, 0.5023, 0.9238], ["O", 0.5736, 0.7047, 0.7574], ["O", 0.5612, 0.757, 0.5268], ["O", 0.8133, 0.4862, 0.7853], ["N", 0.1236, 0.6367, 0.5462], ["Ge", 0.7303, 0.2951, 0.622], ["N", 0.9253, 0.0441, 0.4784], ["Ge", 0.3127, 0.1437, 0.5092], ["O", 0.8056, 0.1237, 0.8665], ["O", 0.9772, 0.6268, 0.8121], ["O", 0.914, 0.3854, 0.9878]]}, "definitions": "The barrier for holes is the channel's valence edge less the insulator's, and that for electrons is the insulator's conduction edge less the channel's. By our own rule, the glass's valence edge passes over one filled level for every 20 anions, which in oxides usually puts it 0.2 to 0.7 eV under the highest, and with nitrogen can put it further. Its conduction edge passes over up to as many empty levels that are spread over fewer than ten atoms.", "notes_on_the_results": {"why_null": "Most of this design's stacks have no gap, so charge can cross their interfaces and pin the line-up. The mean barriers are left null, as are those of each stack with no gap."}, "run_times": ["r²SCAN and HSE06 on the channel's crystal in our DFT code (8 atoms): 120 s on 16 vCPUs (Intel Xeon).", "melt, quench and vibrations of the glass with PET-MAD, 6 runs (111 atoms): 2,369 to 2,764 s each on 4 vCPUs (AMD EPYC).", "r²SCAN relaxation of the glass in our DFT code, 6 runs (111 atoms): 261 to 869 s each on 16 vCPUs (AMD EPYC, Intel Xeon).", "levels of the glass in our DFT code, once with HSE06 and twice with dielectric-dependent PBE0, 6 runs (111 atoms): 520 to 758 s each on 16 vCPUs (AMD EPYC, Intel Xeon).", "melt and quench of the insulator on the channel with PET-MAD, 10 runs (233 atoms): 593 to 1,568 s each on 16 vCPUs (AMD EPYC, Intel Xeon).", "r²SCAN relaxation of the stack in our DFT code, 10 runs (233 atoms): 239 to 787 s each on 16 vCPUs (AMD EPYC, Intel Xeon)."]}